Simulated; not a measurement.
{"formula": "BaMg2Ga2N4", "space_group": "Cm", "property": "orbital make-up of the electronic states", "method": {"name": "r²SCAN, with Löwdin's projections of the states", "program": "our DFT code", "known_error": "In our tests on 61 crystals, our DFT code and VASP agreed within 0.05 eV on a centre and 1 point on a share nine times in ten, but another choice of orbitals often changes a share by 10 to 60% of itself, and typically moves a centre by 0.1 eV, or by 0.3 for an early metal's d and 0.7 for a metal's p."}, "notes": ["Our DFT code projects the states on free atoms' orbitals, made orthogonal by Löwdin's method, and our own script averages over energy, so counts and shares are approximate.", "A shell's centre is the mean energy of the middle 80% of its filled states, over all its element's atoms, and its marks are the means around their 10% and 90% points. Its count includes its share of the bonds, so a formally empty shell has one too.", "What a shell has below the lowest energy that is counted, as in the 2s bands of N, O and F, is left out, so its count can be short.", "Energies are from the valence-band top, and states are counted down to −12 eV, or −17 for Ba 5p and Ga 4s. A shell may have gaps between its marks, so its centre is a mean and needn't be a level. Weight in a distant band can pull a mark far out, and the centre too.", "The shares of the highest filled and the lowest empty state are means over any states that are degenerate with them. Those within 0.3 eV can differ, since a flatter band nearby can outweigh that state.", "The rest of the states lies in shells that aren't named, such as most elements' outer s, or in no orbital, as between the atoms. At the lowest empty state it is so large that the named shells are a poor description. Most metals' empty p shells aren't projected on, so their neighbours' counts and shares take in part of that weight.", "The empty d shell of Ba is projected on for the shares, and not for the counts.", "The d shell of Ba is wide enough to take in part of the neighbours' states, so its weight in the filled states can be too high.", "These states are calculated without spin–orbit coupling, which would split Ba 5p.", "The remaining notes are on the crystal's structure and ground state.", "The gap in r²SCAN is typically 20 to 30% too narrow, by our tests."], "values": {"filled_shells": {"Ba 5p": {"electrons_per_atom": 5.9, "centre_eV": -11.85, "lower_mark_eV": -13.5, "upper_mark_eV": -10.5}, "Ga 4s": {"electrons_per_atom": 0.8, "centre_eV": -7.56, "lower_mark_eV": -15.0, "upper_mark_eV": -3.6}, "Ga 4p": {"electrons_per_atom": 1.1, "centre_eV": -3.05, "lower_mark_eV": -6.7, "upper_mark_eV": -1.3}, "N 2p": {"electrons_per_atom": 4.6, "centre_eV": -1.8, "lower_mark_eV": -4.6, "upper_mark_eV": -0.4}}, "shares_within_0.3_eV_of_the_valence_band_top_percent": {"N 2p": 93, "Ba 5d": 2, "Ga 4p": 1, "the rest": 5}, "shares_within_0.3_eV_of_the_conduction_band_bottom_percent": {"Ba 5d": 49, "N 2p": 9, "Ga 4s": 7, "Ga 4p": 6, "the rest": 29}, "shares_of_the_highest_filled_state_percent": {"N 2p": 94, "Ba 5d": 1, "the rest": 5}, "shares_of_the_lowest_empty_state_percent": {"Ga 4s": 14, "N 2p": 12, "Ba 5d": 2, "Ga 4p": 1, "the rest": 71}}, "structure": {"cell": {"a": 11.835, "b": 3.412, "c": 8.397, "beta": 134.81}, "sites": [["Ba", "2a", 0, 0, 0], ["Mg", "2a", 0.1766, 0, 0.5504], ["Mg", "2a", 0.636, 0, 0.8142], ["Ga", "2a", 0.3692, 0, 0.1799], ["Ga", "2a", 0.813, 0, 0.4547], ["N", "2a", 0.2498, 0, 0.8574], ["N", "2a", 0.3962, 0, 0.6272], ["N", "2a", 0.5958, 0, 0.3595], ["N", "2a", 0.7859, 0, 0.1969]], "relaxed_in": "r²SCAN", "starting_structure": "a calculated one, made by putting other elements into a structure from the Materials Project or the Crystallography Open Database and relaxing it with the learned potential PET-OMat"}, "ground_state": {"method": "r²SCAN", "program": "our DFT code", "energy_above_hull_meV_per_atom": 0, "magnetic_order": "none"}, "notes_on_the_results": {"notes": ["The highest energy at which Ba 5p holds most of the states is −11.03 eV, and the next band begins 4.55 eV above that."]}, "run_times": {"this_property": ["Our DFT code, r²SCAN single point with density of states, 2 runs (9 atoms, 8×8×8 k-mesh, 18×18×18 k-mesh for the density of states): 62 to 67 s each on 16 vCPUs (AMD EPYC).", "Of these, the runs added for the analysis of the shells (methods run: r²SCAN) used 17 vCPU-minutes.", "Of these, the runs added for the analysis of the band edges (methods run: r²SCAN) used 18 vCPU-minutes.", "A calculation may also rest on runs that weren't added for it."]}}